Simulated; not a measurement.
{"property": "how strain changes a point defect's energies", "host": "B2 RuAl", "formula": "RuAl", "defect": "Ti on a site of Al", "symbol": "Ti_Al", "method": "Plane-wave PAW DFT, in a supercell of 128 sites with 6×6×6 k-points, Methfessel–Paxton smearing of 0.2 eV and the defect's own symmetry, at 0 K and without vibrations, dispersion or spin–orbit coupling. It started on that site and was rattled and relaxed, and no other site was searched. PBEsol relaxed the atoms to 0.005 eV/Å without strain, and to 0.01 at each strain of the series. r²SCAN and RPBE each moved the atoms again, without strain. Each method has its own lattice and elastic constants, and its cutoff's middle is 390 eV in PBEsol, 450 eV in r²SCAN and 390 eV in RPBE. Each relaxed cell was searched for lower electronic states of that symmetry. A strained one starts from the unstrained structure and magnetic order, so another form may come lower under strain. Dipoles come from the stress less the perfect supercell's, averaged over the defect's own symmetry.", "known_error": "On about 4×4×4 k-points the main method (PBEsol, or RPBE in Fe, Co and Ni) missed 63 measured volumes of solutes and vacancies in elemental metals by just over 25% of their mean size on average, with every clear sign right, which narrowly fails a mark that was set beforehand. It was worst in iron and for both vacancies that were checked, whose contractions came out about twice the measured ones. No compound was checked. The series' departures from straight lines depend on the k-mesh, and are unsure.", "definitions": "Strain and stress are positive in tension. The conventional cell's a lies along x and its b in the plane of x and y, and tensors are listed as xx, yy, zz, yz, xz and xy. The elastic dipole is minus the formation energy's slope in the strain, with the atoms' chemical potentials fixed. The relaxation volume is that energy's slope in the pressure, where 1 Å³ is 6.24 meV/GPa. It's the crystal's change of volume at a fixed number of sites. An atom's listed neighbours are only its nearest, and may leave out bonds that are over about a tenth longer. Under biaxial strain the crystal is a film on the named plane with a free face, and under uniaxial stress a bar along the named direction with free sides, both by linear elasticity.", "notes": [], "host_crystal": {"space_group": "Pm-3m", "a_b_c_Å": {"PBEsol": [2.976, 2.976, 2.976], "r²SCAN": [2.983, 2.983, 2.983], "RPBE": [3.021, 3.021, 3.021]}, "volume_per_atom_Å3": {"PBEsol": 13.18, "r²SCAN": 13.27, "RPBE": 13.79}, "bulk_modulus_GPa": {"PBEsol": 219, "r²SCAN": 221, "RPBE": 194}, "elastic_constants_in_PBEsol_GPa": {"C11": 337, "C12": 160, "C44": 136}}, "structure_in_PBEsol": {"point_group_within_0.04_Å": "m-3m", "in_words": "One Ti has 8 Ru at 2.60 Å, and lies on a site of Al, which in the perfect crystal has 8 neighbours at a mean 2.58 Å.", "nearest_atoms_Å": ["Ti 0.00 0.00 0.00", "Ru -1.50 -1.50 -1.50", "Ru -1.50 -1.50 1.50", "Ru 1.50 -1.50 -1.50", "Ru 1.50 -1.50 1.50", "Ru -1.50 1.50 -1.50", "Ru 1.50 1.50 -1.50", "Ru -1.50 1.50 1.50", "Ru 1.50 1.50 1.50"]}, "Bader_charges_and_volumes_in_PBEsol": "Ti +1.35 e and 8.9 Å³; the perfect host's Al +1.95 e and 5.3 Å³; the perfect host's Ru -1.95 e and 21.1 Å³", "elastic_dipole_eV": {"PBEsol": [2.6, 2.6, 2.6, 0.0, 0.0, 0.0], "r²SCAN": [3.2, 3.2, 3.2, 0.0, 0.0, 0.0], "RPBE": [2.8, 2.8, 2.8, 0.0, 0.0, 0.0]}, "relaxation_volume_Å3": {"PBEsol": 1.9, "r²SCAN": 2.3, "RPBE": 2.3}, "slopes_of_the_formation_energy": {"meV_per_%_of_biaxial_strain": {"(0 0 1)": {"PBEsol": -28, "r²SCAN": -34, "RPBE": -29}}, "meV_per_%_of_strain_under_uniaxial_stress": {"[1 0 0]": {"PBEsol": -9, "r²SCAN": -12, "RPBE": -10}}}, "agreement_of_the_methods": "Each of the defect's volumes and slopes has 3 methods. Of the 3 that aren't close to zero, they agree on every sign, and their range is a median 19% of the largest size.", "series_in_PBEsol": {"hydrostatic_pressure": {"volume_change_%": [-1.5, 0.0, 1.5], "pressure_GPa": [3.41, 0.0, -3.17], "defect": {"change_in_formation_energy_meV": [41, 0, -38], "mean_distance_from_Ti_to_its_8_nearest_Ru_Å": [2.587, 2.6, 2.613]}}, "biaxial_strain_on_(0 0 1)": {"strain_%": [-2.0, -1.0, 0.0, 1.0, 2.0], "stress_GPa": [-7.35, -3.56, 0.0, 3.35, 6.53], "volume_change_per_unit_strain": 1.05, "defect": {"change_in_formation_energy_meV": [68, 31, 0, -24, -41], "mean_distance_from_Ti_to_its_8_nearest_Ru_Å": [2.582, 2.591, 2.6, 2.609, 2.618]}}, "uniaxial_stress_along_[1 0 0]": {"strain_%": [-1.0, 0.0, 1.0], "stress_GPa": [-2.4, 0.0, 2.28], "volume_change_per_unit_strain": 0.36, "defect": {"change_in_formation_energy_meV": [11, 0, -8], "mean_distance_from_Ti_to_its_8_nearest_Ru_Å": [2.597, 2.6, 2.603]}}}, "run_times": ["PBEsol relaxation, in the DFT code (128 atoms): 26 s on 32 vCPUs (AMD EPYC).", "PBEsol relaxation and search for lower states of the perfect supercell, in the DFT code (128 atoms): 69 s on 32 vCPUs (AMD EPYC).", "PBEsol relaxation and search for lower states, in the DFT code (128 atoms): 234 s on 32 vCPUs (AMD EPYC).", "PBEsol relaxations and searches for lower states under strain of the perfect supercell, in the DFT code, 3 runs (128 atoms): 167 to 805 s each on 32 vCPUs (AMD EPYC).", "PBEsol relaxations and searches for lower states under strain, in the DFT code, 3 runs (128 atoms): 320 to 1,003 s each on 32 vCPUs (AMD EPYC).", "r²SCAN relaxation and search for lower states of the perfect supercell, in the DFT code (128 atoms): 114 s on 32 vCPUs (AMD EPYC).", "r²SCAN relaxation and search for lower states, in the DFT code (128 atoms): 282 s on 32 vCPUs (AMD EPYC).", "RPBE relaxation and search for lower states of the perfect supercell, in the DFT code (128 atoms): 80 s on 32 vCPUs (AMD EPYC).", "RPBE relaxation and search for lower states, in the DFT code (128 atoms): 223 s on 32 vCPUs (AMD EPYC)."]}